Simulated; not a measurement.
{"formula": "RbAuBr3", "space_group": "C2/m", "property": "spin–orbit splittings at the band edges", "method": {"name": "r²SCAN with spin–orbit coupling", "program": "dft", "known_error": "In our tests on 11 semiconductors with no atom heavier than tellurium, r²SCAN's split-off energies were typically 5% under the measured ones (in Carrier and Wei, arXiv:cond-mat/0403409), while its gaps are usually too narrow, and its spin splittings have had only one test against measurement (Sakano et al., arXiv:1205.3005)."}, "notes": ["The bands, and so the gap, were made self-consistent with spin–orbit coupling, with no atom moved.", "The crystal has an inversion, which with time reversal keeps every level twofold, so no band's spins are split.", "Coordinates of k are in the reciprocal axes of the conventional cell."], "caution": "Some of these results are doubtful; see the notes after them.", "structure": {"cell": {"a": 12.755, "b": 7.342, "c": 8.022, "beta": 120.34}, "sites": [["Rb", "4i", 0.2346, 0, 0.7326], ["Au", "2a", 0, 0, 0], ["Au", "2d", 0, 0.5, 0.5], ["Br", "4i", 0.221, 0, 0.1534], ["Br", "8j", 0.0308, 0.2618, 0.3083]], "relaxed_in": "r²SCAN+rVV10", "starting_structure": "a calculated one from the Materials Project"}, "values": {"r²SCAN_gap_without_the_coupling_eV": 0.43, "r²SCAN_gap_with_the_coupling_eV": 0.38, "valence_top_at": "near k = (0.5, 0, −0.42)", "conduction_bottom_at": "near k = (0, 0.5, 0)", "valence_spin_splitting_meV": 0, "valence_spin_splitting_coefficient_α_eV_Å": 0, "conduction_spin_splitting_meV": 0, "conduction_spin_splitting_coefficient_α_eV_Å": 0}, "ground_state": {"method": "r²SCAN+rVV10", "program": "dft", "energy_above_hull_meV_per_atom": 0, "magnetic_order": "none"}, "notes_on_the_results": {"notes": ["In so narrow a gap the coupling may have inverted the bands, which this calculation doesn't check.", "Without the coupling, neither edge is a threefold level that lies clear of the other bands, so no split-off energy is given.", "The remaining notes are on the crystal's structure and ground state.", "In r²SCAN+rVV10, a gap as narrow as this crystal's is often half the real one, or less."]}, "run_times": {"this_property": ["r²SCAN single point, 2 runs (10 atoms): 8 s (3×3×3 k-mesh) and 18 s (120 k-points) on 4 vCPUs (AMD EPYC).", "r²SCAN single point with band energies (10 atoms, 72 k-points, bands at 115 k-points): 11 s on 16 vCPUs (AMD EPYC).", "r²SCAN single point with band energies, 2 runs (10 atoms, 72 k-points): 14 s (bands at 15 k-points) and 16 s (bands at 20 k-points) on 4 vCPUs (AMD EPYC).", "r²SCAN+SOC single point with band energies (10 atoms, 48 k-points, with a search for the band edges over many further k-points): 11 s on 16 vCPUs (AMD EPYC).", "Together these used 9.6 vCPU-minutes."]}}